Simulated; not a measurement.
{"step": "CHCHCHCHC* → CCHCHCHC* + H*", "face": "hexagonal MoSi₂(10-11)", "about": "Part of a network of reactions for the thermal atomic layer deposition of MoSi2 on itself. The slab was cut from the crystal at rev-vdW-DF2's lattice (a = 4.612, c = 6.600 Å), and is 6.8 Å thick, with its lowest 45% of atoms held and Si outermost. In rev-vdW-DF2 it had the lowest surface energy, by only 0.7%, of 24 endings of 6 low-index faces that aren't polar, each in its smallest cell, at chemical potentials midway between those of the film's equilibria with its two neighbouring solids. In rev-vdW-DF2's tests of this slab with Cl, CO and an adatom, a finer k-mesh than the energies' moved an energy of adsorption by up to 0.02 eV (1.5%), a wider cell (where the site was the same) by 0.02 eV (1.3%), and more held layers by 0.03 eV (2.0%), where the percentages are of those energies' mean size. The solid MoSi2 of a cycle's reactions is the usual form, against which this one's static energy is +0.028 eV an atom in rev-vdW-DF2. The film is taken to be this form of the crystal, though it may grow in another, or be amorphous.", "method": "Plane-wave PAW DFT in our DFT code. rev-vdW-DF2 made the structures and vibrations, from starts that learned potentials proposed, and r²SCAN+rVV10, optB88-vdW and RPBE are single points on those structures. optB88-vdW is close kin to rev-vdW-DF2, so their agreement shows little, and RPBE has no dispersion, so it binds large fragments too weakly. A star marks what is adsorbed. Each fragment is alone in its cell on a clean face, where a film that grows is crowded and rough. Energies are electronic, with no zero-point energy unless they say so. The slab is Mo18Si42, with its lowest 27 atoms held, in a cell of 1.07 nm² by 22.5 Å, with a dipole correction. Its k-mesh is 2×2 shifted for structures and 3×3 for energies, which are extrapolated from a Gaussian smearing of 0.2 eV. Each energy had a search for lower electronic states. rev-vdW-DF2's also tested for a magnet, and the other methods have spin only where it found one. Wavenumbers are with the slab held still, so by the reduced mass the stretch of a bond to one of its atoms is too low, by up to about half where that atom is much the lighter. Reactants and products are each at their lowest found, and apart, from runs that aren't among those timed here. Atoms count as bonded within 1.22 times the sum of their covalent radii plus 0.1 Å, and hollows of different stacking aren't told apart.", "search": "The learned potential PET-MAD began 18 scans and 40 guesses with the bonds half made, and refined the lowest, which it also tried at 24 other places. Another learned potential climbed from 32 copies of the lowest tops. DFT tried 4 of the lowest paths, and a lower one may exist. Moves between sites and conformers are taken to be faster than the step. One calculator jumped between all these structures, which is the likely cause of any warning on its trajectory's energy.", "known_errors": ["Against 15 barriers of small molecules on Ru, Rh, Ir and NiAl, derived from measurements (three are those of functionals that match molecular beams, one of them RPBE), the mean absolute error was 0.41 eV (46% of the mean size) in rev-vdW-DF2, 0.50 (55%) in r²SCAN+rVV10, 0.35 (39%) in optB88-vdW and 0.16 (18%) in RPBE. On average rev-vdW-DF2 put the 7 from the gas 0.56 eV (77%) too low, the 5 splittings on the surface 0.29 eV (31%) too low and the 3 recombinations 0.28 eV (22%) too high. In rev-vdW-DF2, 29 differences between them of over 0.2 eV (0.87 on average) were 58% off, and 86% had the right sign. So rev-vdW-DF2 missed our pass mark (0.2 eV and 25%, with differences under 50% off and 85% right in sign). RPBE met it. Trends between faces are barely tested. No measured case had a halogen, a precursor or a large ligand, or was on Mo or a silicide.", "A random 162 steps were searched again on PET-MAD alone, about three times as hard and from another seed. In rev-vdW-DF2 its top was over 0.1 eV lower (about 14% of a typical barrier) in 24, and that much higher in 11. Only 10 of the lower ones were converged saddles that lead to the products, and those were at most 0.5 eV lower.", "As a test of the program alone, VASP made r²SCAN+rVV10 single points on the same structures for 1099 steps of smaller fragments without spin. Its barriers differed from our DFT code's by a mean 0.004 eV (0.6% of their mean size), and by at most 0.03."], "outcome": "The top is a saddle that was converged on DFT's forces, with a negative curvature along its mode. DFT relaxations from its two sides gave the structures before and after it. Those could stop at 0.05 eV/Å, so either may be a shelf and no true minimum.", "top_above_the_reactants_eV": {"rev-vdW-DF2": 1.86, "r²SCAN+rVV10": 1.93, "optB88-vdW": 1.9, "RPBE": 1.86, "range": "0.07 eV, 4% of their mean size (0.07 eV without RPBE)"}, "reaction_energy_eV": {"rev-vdW-DF2": 0.29, "r²SCAN+rVV10": 0.27, "optB88-vdW": 0.24, "RPBE": 0.31, "range": "0.07 eV, 25% of their mean size (0.05 eV without RPBE)", "signs": "agree"}, "rates": {"about": "By transition-state theory, at kT/h over the highest in free energy of the top and the two sides, with no tunnelling, diffusion or count of equivalent paths. Where two fragments meet, a constant is per site, and is to be multiplied by both coverages. The adsorbate's atoms vibrate harmonically on a rigid slab, with imaginary modes and those under 50 cm⁻¹ raised to that, which understates the entropy of what is loosely bound.", "°C": [200, 300, 400], "forward": {"rev-vdW-DF2_zero_point_change_to_the_top_eV": -0.2, "rev-vdW-DF2_prefactor_over_the_top_at_300_°C_per_s": "2.5e+13", "log10_rate_constant_per_s": {"rev-vdW-DF2": [-4.4, -1.2, 1.0], "r²SCAN+rVV10": [-5.1, -1.8, 0.5], "optB88-vdW": [-4.8, -1.6, 0.7], "RPBE": [-4.4, -1.2, 1.0], "range": [0.7, 0.6, 0.5], "range_without_RPBE": [0.7, 0.6, 0.5]}}, "backward": {"rev-vdW-DF2_zero_point_change_to_the_top_eV": -0.08, "rev-vdW-DF2_prefactor_over_the_top_at_300_°C_per_s": "1.3e+13", "log10_rate_constant_per_s": {"rev-vdW-DF2": [-2.9, -0.1, 1.9], "r²SCAN+rVV10": [-3.8, -0.8, 1.4], "optB88-vdW": [-3.9, -0.8, 1.3], "RPBE": [-2.6, 0.2, 2.1], "range": [1.3, 1.0, 0.8], "range_without_RPBE": [1.0, 0.7, 0.6]}}}, "in_rev-vdW-DF2": {"apart": {"CHCHCHCHC*": "C to 1 Mo and 2 Si; C to 1 Mo; C to 2 Si", "CCHCHCHC*": "C to 2 Si; C to 1 Mo and 2 Si", "H*": "H to 1 Mo and 1 Si"}, "along_the_path": {"before": {"eV_against_the_top_on_the_structures_mesh": -1.88, "parting_C8–H9_Å": 1.1, "bonded": "C to 1 Mo and 2 Si; C to 1 Mo; C to 2 Si"}, "top": {"eV_against_the_top_on_the_structures_mesh": 0.0, "parting_C8–H9_Å": 1.65, "bonded": "C to 1 Mo and 2 Si; C to 2 Si; H to 1 Si"}, "after": {"eV_against_the_top_on_the_structures_mesh": -0.82, "parting_C8–H9_Å": 2.54, "bonded": "C to 1 Mo and 2 Si; C to 2 Si; H to 2 Si"}}, "at_the_top": {"bonds_to_the_slab_Å": {"C1–Si(s)": [1.88, 1.88], "C1–Mo(s)": [2.34], "C8–Si(s)": [1.84, 1.89], "H9–Si(s)": [1.78]}, "own_bonds_Å": {"C1–C2": 1.41, "C2–H3": 1.1, "C2–C4": 1.43, "C4–H5": 1.09, "C4–C6": 1.39, "C6–H7": 1.1, "C6–C8": 1.41}, "bader_charge_e": -2.99, "bader_charges_e": {"C1": -1.5, "C2": -0.03, "H3": 0.04, "C4": -0.01, "H5": 0.03, "C6": 0.0, "H7": 0.04, "C8": -1.4, "H9": -0.17}, "work_function_eV": {"clean": 5.07, "with_it": 4.47}, "d_band_centre_of_the_bonded_atoms_when_clean_eV": -0.1, "largest_move_of_a_slab_atom_Å": 0.41, "wavenumbers_cm-1": "1337i 75 160 223 297 392 401 455 520 598 626 678 734 853 890 921 976 1146 1178 1212 1235 1339 1420 1464 3010 3021 3075", "structure_Å": "C1 0.00 0.00 0.61; C2 -0.86 -0.41 1.65; H3 -0.87 -1.48 1.92; C4 -1.61 0.45 2.51; H5 -2.15 -0.03 3.33; C6 -1.82 1.81 2.33; H7 -2.53 2.30 3.01; C8 -1.35 2.51 1.20; H9 -0.83 4.03 0.80; Mo(s) -1.39 -0.43 -1.21; Si(s) 1.08 -1.05 -0.52; Si(s) 0.06 1.82 0.15; Si(s) -2.25 3.46 -0.10"}}, "run_times": ["a search for a fragment's poses with the learned potential PET-MAD (69 atoms): 819 s on 16 vCPUs (Intel Xeon).", "a search for a step's saddles with the learned potential PET-MAD (69 atoms): 996 s on 16 vCPUs (AMD EPYC).", "rev-vdW-DF2 search for a saddle and its ends in our DFT code, with the learned potential PET-MAD choosing the steps, 2 runs (69 atoms): 460 to 549 s each on 16 vCPUs (AMD EPYC, Intel Xeon).", "rev-vdW-DF2 relaxation of a slab in our DFT code (60 atoms): 35 s on 16 vCPUs (Intel Xeon).", "rev-vdW-DF2 single point on a slab in our DFT code, with a search for lower electronic states, 3 runs (60 to 69 atoms): 17 to 202 s each on 16 vCPUs (AMD EPYC).", "r²SCAN+rVV10 single point on a slab in our DFT code, with a search for lower electronic states, 2 runs (60 to 69 atoms): 61 to 111 s each on 16 vCPUs (AMD EPYC).", "optB88-vdW single point on a slab in our DFT code, with a search for lower electronic states, 2 runs (60 to 69 atoms): 29 to 101 s each on 16 vCPUs (AMD EPYC, Intel Xeon).", "RPBE single point on a slab in our DFT code, with a search for lower electronic states, 2 runs (60 to 69 atoms): 28 to 34 s each on 16 vCPUs (Intel Xeon).", "searches for saddles and their ends with a learned potential, and not DFT (69 atoms): 24 s on one shared H100.", "rev-vdW-DF2 force constants of an adsorbate by finite differences in our DFT code, 2 runs (69 atoms): 165 to 1,451 s each on 16 vCPUs (AMD EPYC, Intel Xeon)."]}